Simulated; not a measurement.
{"formula": "MnAu7In2Sb2", "space_group": "I4/mmm", "property": "relaxed structure and formation energy", "method": {"name": "r²SCAN", "program": "our DFT code", "known_error": "On magnetic metals in our tests, it missed measured formation enthalpies by 0.08 eV per atom and volumes by 2% on average. Its competing phases and elements may have used any of our builds. Put on one zero, their energies agreed within 0.13 meV per atom in nine of ten, but about one magnetic run in fifty ended in another state."}, "notes": ["A learned potential took the relaxation's first steps, and DFT finished it. No distortion of lower symmetry was looked for, except any that an order of spins or orbitals brings, so the crystal may be unstable against one.", "The values with spin–orbit coupling rest on a further run, with no atom moved and the spins started along c. All the others leave it out. In our tests on six compounds, our DFT code and VASP differed by 0.01 eV per atom on average in the coupling's effect on the formation energy.", "The hull is built from a list of measured and predicted phases of these elements, in the same method. Most of those were relaxed by a learned potential and then loosely by DFT, which in a few left the potential's cell as it was.", "In our tests the cohesive energies of 22 transition metals missed by 0.4 eV per atom on average, and a compound carries its elements' errors in proportion.", "The states at the Fermi level are averaged over about 0.1 eV.", "A label such as Au1 counts that element's sites, in the structure's order.", "Our list of phases has no other structure of this formula, so none was compared.", "r²SCAN can give a metal moments that are too large, or that the real one lacks, and can choose the wrong order."], "caution": "Some of these results are doubtful; see the notes after them.", "structure": {"cell": {"a": 4.022, "c": 33.019}, "sites": [["Mn", "2a", 0, 0, 0], ["Au", "2b", 0, 0, 0.5], ["Au", "4e", 0, 0, 0.2952], ["Au", "8g", 0, 0.5, 0.0637], ["In", "4e", 0, 0, 0.3763], ["Sb", "4e", 0, 0, 0.212]], "relaxed_in": "r²SCAN", "before_relaxation": {"source": "a calculated one from the Alexandria database", "space_group": "I4/mmm", "cell": {"a": 4.052, "c": 33.523}, "sites": [["Mn", "2a", 0, 0, 0], ["Au", "2b", 0, 0, 0.5], ["Au", "4e", 0, 0, 0.2955], ["Au", "8g", 0, 0.5, 0.0632], ["In", "4e", 0, 0, 0.3763], ["Sb", "4e", 0, 0, 0.2128]]}}, "values": {"formation_energy_eV_per_atom": -0.109, "energy_above_hull_meV_per_atom": 82, "cohesive_energy_eV_per_atom": 3.2, "band_gap_eV": 0.0, "states_at_fermi_level_per_eV_per_atom": 0.41, "unenhanced_sommerfeld_coefficient_mJ_per_K2_per_mol_of_atoms": 0.97, "density_g_per_cm3": 11.85, "volume_Å3_per_atom": 22.26, "magnetic_order": "antiferromagnetic", "kind_of_order_is_decided_in_this_method": true, "net_moment_μB_per_formula_unit": 0.0, "formation_energy_with_spin_orbit_eV_per_atom": -0.121, "band_gap_with_spin_orbit_eV": 0.0, "states_at_fermi_level_with_spin_orbit_per_eV_per_atom": 0.41, "dimensions_of_bonding": 3, "is_polar": false, "nearest_neighbours_Å": {"Au–In": 2.68, "Au–Sb": 2.74, "Mn–Au": 2.84}, "neighbours": {"Mn": "12 Au (4 at 2.84 and 8 at 2.91 Å) [cuboctahedron]", "Au1": "4 Mn at 2.84 Å and 8 Au at 2.91 Å [cuboctahedron]", "Au2": "1 In at 2.68 Å and 5 Sb (1 at 2.74 and 4 at 2.85 Å)", "Au3": "2 In at 2.82 Å, 6 Au (4 at 2.84 and 2 at 2.91 Å) and 2 Mn at 2.91 Å", "In": "5 Au (1 at 2.68 and 4 at 2.82 Å)", "Sb": "5 Au (1 at 2.74 and 4 at 2.85 Å) [square pyramid]"}, "shortest_distances_of_other_pairs_Å": {"Sb–Sb": 3.79}, "lowest_mixture_of_other_formulas": [{"formula": "MnAu4", "space_group": "I4/m", "share_of_atoms": 0.417, "formation_energy_eV_per_atom": -0.199, "structure_is_from": "the Materials Project"}, {"formula": "AuIn", "space_group": "Cmcm", "share_of_atoms": 0.333, "formation_energy_eV_per_atom": -0.28, "structure_is_from": "our own calculations"}, {"formula": "AuSb2", "space_group": "Pa-3", "share_of_atoms": 0.25, "formation_energy_eV_per_atom": -0.059, "structure_is_from": "the Materials Project"}], "energy_above_that_mixture_meV_per_atom": 82}, "notes_on_the_results": {"notes": ["The formation energy is relative to antiferromagnetic δ-Mn (lower in r²SCAN than its usual form), fcc Au, tetragonal In and rhombohedral Sb.", "In its magnetic order, a distortion strains the crystal by up to 0.4%, which is averaged out in the structure that is given."]}, "run_times": {"relaxation_and_ground_state": ["The learned potential PET-OMat, first guess at the structure, which DFT may not use (12 atoms): 16 s on 4 vCPUs (AMD EPYC).", "Our DFT code, r²SCAN single point, 2 runs (12 atoms, spin-polarised): 22 s (49 k-points) and 36 s (200 k-points, light settings) on 4 vCPUs (Intel Xeon).", "Our DFT code, r²SCAN single point, 6 runs (spin-polarised): from 16 s (12 atoms, 324 k-points) to 2.2 min (24 atoms, 192 k-points) on 16 vCPUs, summing to 5.5 min.", "Our DFT code, r²SCAN relaxation, 2 runs (spin-polarised, 5 steps): 24 s (12 atoms, 243 k-points) and 3.1 min (24 atoms, 192 k-points) on 16 vCPUs (Intel Xeon).", "Our DFT code, r²SCAN single point with band energies (24 atoms, 192 k-points, bands at 129 k-points, spin-polarised): 5.1 min on 16 vCPUs (Intel Xeon).", "Our DFT code, r²SCAN single point with density of states (24 atoms, 49 k-points, 392-point k-mesh for the density of states, spin-polarised): 2.5 min on 16 vCPUs (Intel Xeon).", "Our DFT code, r²SCAN+SOC single point with density of states (24 atoms, 49 k-points, 392-point k-mesh for the density of states): 9.2 min on 16 vCPUs (Intel Xeon).", "Together these used 7.0 vCPU-hours."]}}